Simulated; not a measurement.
{"formula": "BiCu2AlS4", "space_group": "I-42m", "property": "band gap under pressure", "method": {"name": "r²SCAN, from cells of slightly less and more volume with the shape and atoms relaxed, at 0 K", "program": "dft", "known_error": "In our tests of r²SCAN on nine mostly stiff crystals without moments, the gap's dE/d ln V was on average 1.0 eV from the measured one and its dE/dP 7 meV per GPa, though a soft crystal's error per GPa can be many times that."}, "notes": ["The remaining notes are on the crystal's structure and ground state.", "The ground state's two gaps alone don't show whether spin–orbit coupling has inverted the bands.", "r²SCAN puts Cu's and Ag's filled d levels too high, so such a compound's gap is typically 0.6 to 1.1 eV too narrow, and can close.", "With spin–orbit coupling a gap in r²SCAN is usually too narrow, unless the bands are inverted, so it needn't be nearer the real one than the gap without."], "caution": "Some of these results are doubtful; see the notes after them.", "structure": {"cell": {"a": 5.666, "c": 10.477}, "sites": [["Bi", "2a", 0, 0, 0], ["Cu", "4d", 0, 0.5, 0.25], ["Al", "2b", 0, 0, 0.5], ["S", "8i", 0.2152, 0.2152, 0.3604]], "relaxed_in": "r²SCAN", "starting_structure": "a calculated one from the Alexandria database"}, "values": {"gap_slope_with_pressure_meV_per_GPa": -7.1, "gap_slope_with_log_volume_eV": 0.52, "least_direct_gap_slope_with_log_volume_eV": 0.94, "hydrostatic_bulk_modulus_GPa": 72.7}, "ground_state": {"method": "r²SCAN", "program": "dft", "energy_above_hull_meV_per_atom": 71, "band_gap_eV": 0.71, "band_gap_with_spin_orbit_eV": 0.34, "magnetic_order": "none"}, "notes_on_the_results": {"notes": ["With 2% less and more volume (steps of 0.02 in ln V), and the shape and atoms relaxed, the pressure changes by +1.52 and −1.39 GPa, which is a bulk modulus of 72.7 GPa. Each 1% of volume changes a by 0.24% and c by 0.52%.", "The r²SCAN gap changes by −11 meV when squeezed and by +9 meV when stretched, so dE/d ln V is 0.52 eV and dE/dP is −7.1 meV per GPa.", "The least direct gap changes by −20 meV when squeezed and by +18 meV when stretched, so its dE/d ln V is 0.94 eV and its dE/dP is −13.0 meV per GPa.", "A slope of under 1 eV in the volume is within the method's error, so even its sign is unsure.", "Spin–orbit coupling more than halves the gap in r²SCAN, so these values, which leave it out, may be far off."]}, "run_times": {"this_property": ["r²SCAN relaxation in a fixed cell, 5 runs (8 atoms, 245 k-points): from 14 s (1 step) to 25 s (4 steps) on 4 vCPUs (AMD EPYC), summing to 95 s.", "r²SCAN single point with band energies, 3 runs (8 atoms, 147 k-points, bands at 38 k-points): 13 to 14 s each on 4 vCPUs (AMD EPYC), summing to 41 s.", "Together these used 9.1 vCPU-minutes."]}}